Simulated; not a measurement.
{"formula": "LaOS", "space_group": "I4/mmm", "property": "elastic stiffness", "method": {"name": "r²SCAN, from the stresses under strains of about 1% with the atoms relaxed, at 0 K", "program": "dft", "known_error": "In our tests of r²SCAN on semiconductors and insulators without moments, the bulk modulus was typically 6% from the measured one (167 crystals), and the shear modulus 4%, mostly too high (57)."}, "notes": ["The constants are the independent ones, in Voigt's notation, with x along a and y in the plane of a and b.", "The remaining notes are on the crystal's structure and ground state.", "The gap in r²SCAN is typically 20 to 30% too narrow, by our tests."], "caution": "Some of these results are doubtful; see the notes after them.", "structure": {"cell": {"a": 4.055, "c": 15.046}, "sites": [["La", "4e", 0, 0, 0.1666], ["O", "4d", 0, 0.5, 0.25], ["S", "4e", 0, 0, 0.4302]], "relaxed_in": "r²SCAN", "starting_structure": "a calculated one from the Alexandria database"}, "values": {"bulk_modulus_GPa": null, "shear_modulus_GPa": null, "young_modulus_GPa": null, "poisson_ratio": null, "elastically_stable": null, "elastic_constants_GPa": {"C11": 152, "C12": 56.3, "C13": 35.7, "C33": 125, "C44": 0.5, "C66": 58.5}, "density_g_per_cm3": 5.02}, "ground_state": {"method": "r²SCAN", "program": "dft", "energy_above_hull_meV_per_atom": 38, "magnetic_order": "none"}, "notes_on_the_results": {"notes": ["Hill's mean would give a bulk modulus of 75.2 GPa and a shear modulus of 16.5 GPa. Those may be far off, and don't count as results, since the strain ε₄ costs too little to tell whether the crystal is mechanically stable.", "The remaining notes are on the crystal's structure and ground state.", "The crystal lies 38 meV per atom above another structure of this formula, one from the Materials Project in space group Cmce."]}, "run_times": {"this_property": ["r²SCAN relaxation in a fixed cell for the elastic constants, 5 runs (6 atoms, 147 k-points): from 14 s (3 steps) to 37 s (5 steps) on 4 vCPUs, summing to 1.8 min."]}}